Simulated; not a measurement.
{"formula": "RbLaTa2O7", "space_group": "P4/mmm", "property": "effective masses", "method": {"name": "r²SCAN without spin–orbit coupling or phonons, as the bare bands' conductivity masses, averaged over each edge's carriers at 300 K", "program": "The DFT code and BoltzTraP2 26.3.1", "known_error": "In our tests against HSE06 with spin–orbit coupling, r²SCAN's mean masses were 8% off for the electrons of 12 semiconductors and 13% off for the holes of nine, which were mostly too light."}, "notes": ["A carrier's mass is the harmonic mean over directions.", "The distance to the next band is the least at one k-point, among the states within 0.1 eV of the edge.", "Values are capped at 50 mₑ. A heavier mass is only rough, and the interpolation's noise can make it far too light.", "The remaining notes are on the crystal's structure and ground state.", "The gap in r²SCAN is typically 20 to 30% too narrow, by our tests."], "values": {"electron_mass_mₑ": 0.57, "electron_masses_by_direction_mₑ": {"in the ab plane": 0.38, "along c": "over 50"}, "electron_density_of_states_mass_mₑ": 1.4, "effective_density_of_conduction_states_at_300_K_per_cm3": 4.1e+19, "conduction_bottom_at": "Γ", "distance_to_the_next_conduction_band_eV": 0.04, "hole_mass_mₑ": 3.0, "hole_masses_by_direction_mₑ": {"in the ab plane": 2.2, "along c": 11}, "hole_density_of_states_mass_mₑ": 6.5, "effective_density_of_valence_states_at_300_K_per_cm3": 4.2e+20, "valence_top_at": "M", "distance_to_the_next_valence_band_eV": 0.0}, "structure": {"cell": {"a": 3.876, "c": 11.238}, "sites": [["Rb", "1a", 0, 0, 0], ["La", "1b", 0, 0, 0.5], ["Ta", "2h", 0.5, 0.5, 0.2961], ["O", "1d", 0.5, 0.5, 0.5], ["O", "2h", 0.5, 0.5, 0.1375], ["O", "4i", 0, 0.5, 0.3345]], "relaxed_in": "r²SCAN", "starting_structure": "a calculated one from the Materials Project"}, "ground_state": {"method": "r²SCAN", "program": "dft", "energy_above_hull_meV_per_atom": 14, "magnetic_order": "none"}, "notes_on_the_results": {"notes": ["Electrons, whose edge lies at Γ: 0.38 mₑ in the ab plane and over 30000 along c, with a harmonic mean of 0.57. Their density-of-states mass, with all bands and valleys, is 1.38 mₑ. At the edge's own wavevector, the next band lies 0.05 eV higher. Among the states within 0.1 eV of the edge, that vertical distance falls to about 0.04 eV.", "Two bands meet at the valence top."]}, "run_times": {"this_property": ["r²SCAN single point with band energies, 3 runs (11 atoms, 50 k-points): from 8 s (bands at 1 k-point) to 17 s (bands at 103 k-points) on 4 vCPUs (AMD EPYC), summing to 35 s.", "r²SCAN single point with band energies, 4 runs (11 atoms, 50 k-points): from 9 s (bands at 245 k-points) to 12 s (bands at 320 k-points) on 16 vCPUs (AMD EPYC), summing to 41 s.", "BoltzTraP2, band interpolation and Boltzmann transport (11 atoms, 5 bands, 602 irreducible k-points): 18 s on 4 vCPUs (Intel Xeon).", "Together these used 14 vCPU-minutes."]}}